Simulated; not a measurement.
{"formula": "Ag2CdO4", "space_group": "I4_1/a", "property": "large polarons", "method": {"name": "r²SCAN, by Fröhlich's model and Feynman's solution of it, from the band masses, the Born charges and the vibrations at Γ", "program": "dft", "known_error": "In our tests on six simple semiconductors and halides, the electrons' coupling lay within 20% of the value that follows from measurements in five (listed by Devreese, arXiv:cond-mat/0004497) and was half of it in CuCl (whose measured phonon we took from memory), and holes, edges of d or f bands and compounds of Pb, Bi or Po weren't tested."}, "notes": ["Masses are in electron masses, at the polar phonons' energy from each band edge, and α is the Fröhlich coupling. The model leaves out short-range forces, which can trap a carrier whatever its α.", "Here k is in the reciprocal vectors of the cell that is given.", "The remaining notes are on the crystal's structure and ground state.", "The gap of an oxide of Zn, Cd, In or tetravalent Sn in r²SCAN is often half the real one."], "caution": "Some of these results are doubtful; see the notes after them.", "values": {"electron_frohlich_coupling": 1.4, "electron_polaron_binding_meV": 49, "electron_polaron_mass_m_e": 2.9, "hole_frohlich_coupling": null, "hole_polaron_binding_meV": null, "hole_polaron_mass_m_e": null, "mean_longitudinal_polar_phonon_meV": 35}, "structure": {"origin_choice": 2, "cell": {"a": 5.874, "c": 10.032}, "sites": [["Ag", "8c", 0, 0, 0], ["Cd", "4b", 0, 0.25, 0.625], ["O", "16f", 0.1541, 0.0503, 0.8245]], "relaxed_in": "r²SCAN", "starting_structure": "a guess, made by putting other elements into another crystal's structure, and relaxing or resizing it with learned potentials"}, "ground_state": {"method": "r²SCAN", "program": "dft", "energy_above_hull_meV_per_atom": 0, "magnetic_order": "none"}, "notes_on_the_results": {"notes": ["ε∞ is 8.78 and ε₀ is 13.5, and 1/ε∞ − 1/ε₀, as a mean over directions, is 0.0403. The longitudinal polar modes that screen most lie between 13 and 79 meV. One mean stands for them only roughly.", "Electrons, at Γ: the conductivity mass is 2.2, and α uses ⟨√m⟩² = 2.7. Summed over the polar modes, α is 1.40, and with a mean phonon of 34 meV the length √(ħ/2mω) is 6.4 Å. The polaron is bound by 48.7 meV, and its mass is 2.9. With the band's anisotropy, the coupling adds to the polaron's mass, to first order, as α = 1.64 would in a round band. By direction and band, the masses run from about 1.6 to 8.2 or more, so one mass stands for them only roughly.", "Holes, at a point near k = (0.17, 0.1, 0.06): the conductivity mass is 3.0, and α uses ⟨√m⟩² = 2.4. Summed over the polar modes, α is 1.33, and with a mean phonon of 35 meV the length √(ħ/2mω) is 6.7 Å. The polaron is bound by 47.3 meV, and its mass is 3.9. Many carriers would lie further from the edge than the band was followed, so the conductivity mass and the polaron's mass are rough. None of these numbers for the holes counts as a value, since in r²SCAN another valley at a point near k = (0.61, 0.08, 0), or a flat stretch of the band, lies within 0.05 eV of their edge, and the model leaves that out.", "Each band within 0.12 eV of an edge is calculated out to 0.4 Å⁻¹ from it, and interpolated smoothly between the calculated directions. The conductivity mass is from the carriers' mean squared speed in those bands, by Boltzmann's weights. Their kT is set to two fifths of the phonons' energy, so that a parabolic band's current would be carried at that energy.", "For the coupling and the range of masses, a band is taken as a parabola in each direction, which understates α and the polaron's mass where it flattens further out. Where it doesn't reach the phonons' energy, the parabola is fitted where it comes nearest to that, and is rough. In the coupling, a split-off band counts by its Boltzmann factor at 300 K, or is left out if it's over 0.04 eV away and flat in some direction. A polaron's mass is the conductivity mass times the factor that Feynman's whole solution gives for the ellipsoid that best fits its band.", "With so narrow a calculated gap, ε∞ and a light band's mass can be far off, and the polarons' values with them."]}, "run_times": {"this_property": ["r²SCAN DFPT Γ-point phonons, permittivity and Born charges with their ground state (14 atoms, 128 k-points, 320-point k-mesh for the field's response in a reduced basis): 9.0 min on 16 vCPUs (AMD EPYC).", "r²SCAN single point with band energies, 3 runs (14 atoms, 4×4×4 k-mesh): from 3 s (bands at 1 k-point) to 7 s (bands at 49 k-points) on 4 vCPUs (AMD EPYC), summing to 14 s.", "r²SCAN single point with band energies (14 atoms, 4×4×4 k-mesh, bands at 393 k-points): 22 s on 16 vCPUs (Intel Xeon).", "Together these used 2.5 vCPU-hours."]}}